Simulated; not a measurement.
{"formula": "Mo2S3", "space_group": "P2_1/m", "property": "relaxed structure and ground state", "method": {"name": "BEEF-vdW", "program": "VASP 6.6.1", "in_general": "The crystal is relaxed with density functional theory in VASP, a plane-wave PAW code, using BEEF-vdW, a nonlocal van der Waals functional that was trained on molecules, solids and surfaces, with spin. DFT starts from a learned potential's guess (PET-MAD or PET-OMat) where that lies near the starting structure, and from the starting structure too where the guess goes far. A few collinear magnetic orders are tried wherever a moment survives, and the relaxation keeps the starting symmetry unless such an order lowers it. All this is at 0 K, for perfectly ordered crystals, without zero-point energy, spin–orbit coupling or a Hubbard U. VASP gives the energies, forces and stresses, and our own optimiser moves the atoms and the cell, with the stress corrected for the finite cutoff."}, "values": {"volume_Å3_per_atom": 16.91, "density_g_per_cm3": 5.66, "formation_energy_eV_per_atom": -0.678, "band_gap_eV": 0.0, "magnetic_order": "none"}, "structure": {"cell": {"a": 6.189, "b": 3.213, "c": 8.723, "beta": 102.82}, "sites": [["Mo", "2e", 0.1074, 0.25, 0.1255], ["Mo", "2e", 0.3144, 0.25, 0.5093], ["S", "2e", 0.5063, 0.25, 0.3039], ["S", "2e", 0.7279, 0.25, 0.0143], ["S", "2e", 0.9714, 0.25, 0.6581]], "relaxed_in": "BEEF-vdW", "starting_structure": "a measured one from the Crystallography Open Database", "before_relaxation": {"space_group": "P2_1/m", "cell": {"a": 6.092, "b": 3.208, "c": 8.634, "beta": 102.43}, "sites": [["Mo", "2e", 0.108, 0.25, 0.132], ["Mo", "2e", 0.31, 0.25, 0.509], ["S", "2e", 0.505, 0.25, 0.303], ["S", "2e", 0.729, 0.25, 0.016], ["S", "2e", 0.963, 0.25, 0.661]]}}, "measured": ["Measured at an unlisted temperature: a = 6.092 Å, b = 3.208 Å, c = 8.634 Å and β = 102.43° (Journal of Solid State Chemistry 2, 188, 1970; COD 1527605). The relaxed volume is 2.6% larger. In the measured cell, the relaxed fractional coordinates put every atom within 0.07 Å of its measured place. One Mo atom's 2 nearest Mo in the measured crystal lie at a mean of 2.87 Å, and in the relaxed one the same atoms lie at a mean of 2.80 Å. Either the calculation or the measurement may be at fault, since published coordinates are often much less sure than the cell."], "notes_on_the_results": {"notes": ["Relaxed Mo₂S₃: space group P2_1/m, 10 atoms in the primitive cell, 16.91 Å³ per atom, 5.66 g/cm³", "Neighbours: Mo1 has 6 S (1 at 2.33, 2 at 2.38 and 3 at 2.61 Å) and 5 Mo (2 at 2.80, 2 at 3.21 and 1 at 3.31 Å) [MoS₆ octahedron, uneven bonds, angles 76 to 107°]. Mo2 has 6 S at 2.36 to 2.72 Å and 5 Mo (2 at 2.84, 2 at 3.21 and 1 at 3.31 Å) [MoS₆ octahedron, uneven bonds, angles 76 to 106°]. S1 has 4 Mo (1 at 2.36, 2 at 2.38 and 1 at 2.61 Å). S2 has 3 Mo (1 at 2.33 and 2 at 2.38 Å). S3 has 5 Mo (2 at 2.59, 2 at 2.61 and 1 at 2.72 Å).", "Formation energy: −0.678 eV per atom, from bcc Mo (space group Im-3m) and orthorhombic S₈ (space group Fddd).", "Magnetism: no moments. No lower state came from starting with parallel spins. The first, coarse run had moments, which died in the relaxation.", "Band gap (BEEF-vdW): none, so it is a metal. The density of states at the Fermi level, averaged over about 0.1 eV, is 0.49 per eV per atom."]}, "run_times": {"this_calculation": ["VASP, BEEF-vdW single point, 4 runs (10 atoms): from 63 s (30 k-points, spin-polarised, light settings) to 3.7 min (140 k-points, spin-polarised, light settings) on 16 vCPUs (AMD EPYC), summing to 8.4 min.", "The learned potential PET-OMat, finite-difference Hessian to precondition DFT's relaxation, 3 runs (10 atoms): 9 to 11 s each on 4 vCPUs, summing to 30 s.", "VASP, BEEF-vdW relaxation, 3 runs (10 atoms): from 9.7 min (294 k-points, 4 steps) to 15 min (120 k-points, spin-polarised, 5 steps) on 16 vCPUs (AMD EPYC), summing to 38 min.", "VASP, BEEF-vdW single point with band energies (10 atoms, 280 k-points, bands at 216 k-points): 6.3 min on 16 vCPUs (AMD EPYC).", "Together these used 14 vCPU-hours."]}}